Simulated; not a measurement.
{"formula": "Na3Np4O12", "space_group": "C2/c", "property": "effective masses", "method": {"name": "r²SCAN without spin–orbit coupling or phonons, as the bare bands' conductivity masses, averaged over each edge's carriers at 300 K", "program": "The DFT code and BoltzTraP2 26.3.1"}, "notes": ["A carrier's mass is the harmonic mean over directions.", "The distance to the next band is the least at one k-point, among the states within 0.1 eV of the edge.", "The moments are held in their order, which a real crystal may have lost at 300 K. Another order, even of nearly the same energy, can halve or double a heavy mass.", "Values are capped at 50 mₑ. A heavier mass is only rough, and the interpolation's noise can make it far too light.", "In reality an actinide's 5f bands are much changed by spin–orbit coupling and by correlation, which are left out, so the figures for any edge that is made of them are only a rough guide.", "Coordinates of k are in the reciprocal axes of the conventional cell.", "The remaining notes are on the crystal's structure and ground state.", "A partly filled 5f shell has several states in r²SCAN, and a calculation can end in one that is up to 0.1 eV per atom above the lowest, with another gap and another ranking of the magnetic orders. An order of the 5f electrons can distort a crystal far more here than it really does: in our tests it strained a cubic one by 3.5%.", "The ground state's moments on neptunium are the spins alone, without the orbital moments that spin–orbit coupling brings. The real moments on neptunium, and their order, may be quite different, or they may vanish.", "r²SCAN puts the filled 5f levels of neptunium too high and the empty ones too low, so the real gap may be much wider than r²SCAN's, as it was by 1.5 to 2 eV in our tests of three dioxides.", "With spin–orbit coupling a gap in r²SCAN is usually too narrow, so it needn't be nearer the real one than the gap without.", "r²SCAN can choose the wrong magnetic order, or give one to a crystal that really has none."], "caution": "Some of these results are doubtful; see the notes after them.", "values": {"electron_mass_mₑ": 16, "electron_masses_by_direction_mₑ": {"along b": 10, "at 3° from [101]": 16, "at 2° from [10−1]": "over 50"}, "electron_density_of_states_mass_mₑ": 8.9, "effective_density_of_conduction_states_at_300_K_per_cm3": 6.7e+20, "conduction_bottom_at": "Γ", "distance_to_the_next_conduction_band_of_its_spin_eV": 0.06, "hole_mass_mₑ": 23, "hole_masses_by_direction_mₑ": {"along b": 9.9, "at 8° from a": 49, "at 8° from the normal to the ab plane": "over 50"}, "hole_density_of_states_mass_mₑ": 16, "effective_density_of_valence_states_at_300_K_per_cm3": 1.5e+21, "valence_top_at": "zone-boundary point k = (1, 0, 0)", "distance_to_the_next_valence_band_of_its_spin_eV": 0.0}, "structure": {"cell": {"a": 11.782, "b": 8.281, "c": 11.572, "beta": 90.45}, "sites": [["Na", "4c", 0.25, 0.25, 0], ["Na", "4d", 0.25, 0.25, 0.5], ["Na", "4e", 0, 0.2473, 0.25], ["Np", "4a", 0, 0, 0], ["Np", "4b", 0, 0.5, 0], ["Np", "8f", 0.2483, 0.0039, 0.7506], ["O", "8f", 0.0474, 0.2332, 0.9983], ["O", "8f", 0.0909, 0.4502, 0.3651], ["O", "8f", 0.0923, 0.0474, 0.3623], ["O", "8f", 0.1558, 0.0501, 0.6073], ["O", "8f", 0.1594, 0.461, 0.606], ["O", "8f", 0.2423, 0.246, 0.2094]], "relaxed_in": "r²SCAN", "starting_structure": "a calculated one from the Alexandria database"}, "ground_state": {"method": "r²SCAN", "program": "dft", "energy_above_hull_meV_per_atom": 55, "magnetic_order": "antiferromagnetic"}, "notes_on_the_results": {"notes": ["Electrons, whose edge lies at Γ: 10.0 mₑ along b, 15.9 at 3° from [101] and 52 at 2° from [10−1], with a harmonic mean of 16.5. Their density-of-states mass, with all bands and valleys, is 8.91 mₑ. At the edge's own wavevector, the next band of its spin lies 0.11 eV higher. Among the states within 0.1 eV of the edge, that vertical distance falls to about 0.06 eV.", "Holes, whose edge lies at the zone-boundary point k = (1, 0, 0): 9.89 mₑ along b, 48.7 at 8° from a and 97 at 8° from the normal to the ab plane, with a harmonic mean of 22.7. Their density-of-states mass, with all bands and valleys, is 15.5 mₑ. At the edge's own wavevector, the next band of its spin lies 0.02 eV lower. Among the states within 0.1 eV of the edge, that vertical distance falls to zero.", "HSE06 puts the conduction bottom at zone-boundary point k = (1, 0, 0), so the electrons' masses may differ from these.", "The gap of these bands, 0.96 eV, is well under HSE06's, 2.80, so their edges may be other states than the real ones, or have other shapes.", "The remaining notes are on the crystal's structure and ground state.", "The crystal's relaxation began in space group Im-3 with 19 atoms in the primitive cell, and didn't keep that symmetry.", "Against the structure on which the magnetic orders were first compared, the lowest one's relaxation strains the crystal by up to 1.5% and shifts atoms by up to 0.20 Å.", "The ground state's band edges weren't searched for again with spin–orbit coupling, so its gap with that may be too wide."], "on_the_method": {"known_error": "We have no test on magnets or on bands as narrow as its electrons' and holes', whose masses depend strongly on the functional, and whose real carriers often hop as small polarons."}}, "run_times": {"this_property": ["r²SCAN single point with band energies, 7 runs (38 atoms, 75 k-points, spin-polarised): from 6.7 min (bands at 1 k-point) to 35 min (bands at 160 k-points) on 16 vCPUs, summing to 2.5 h.", "BoltzTraP2, band interpolation and Boltzmann transport (38 atoms, 30 bands, 305 irreducible k-points): 6 s on 4 vCPUs (AMD EPYC).", "Together these used 39 vCPU-hours."]}}